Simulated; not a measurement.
{"formula": "CuAs2O6", "space_group": "C2/c", "property": "band gap", "method": {"name": "HSE06, without phonons or spin–orbit coupling", "program": "dft", "known_error": "In our tests on nine magnetic oxides of copper, HSE06's gap was always wider than the measured one, by 1.4 eV on average."}, "notes": ["Excitations within a partly filled d shell can absorb light far below this gap.", "Coordinates of k are in the reciprocal axes of the conventional cell.", "The remaining notes are on the crystal's structure and ground state.", "r²SCAN can choose the wrong magnetic order, or give one to a crystal that really has none."], "caution": "The crystal's structure or ground state is in some doubt; see the notes after the results.", "values": {"band_gap_eV": 3.59, "gap_type": "indirect", "valence_top_at": "zone-boundary point k = (1, 0, 0)", "conduction_bottom_at": "Γ", "least_direct_gap_eV": 3.87, "least_direct_gap_at": "zone-boundary point k = (1, 0, 0)", "sizes_of_the_largest_moments_within_atomic_spheres_μB": {"Cu": 0.8}}, "structure": {"cell": {"a": 10.374, "b": 9.001, "c": 5.271, "beta": 111.12}, "sites": [["Cu", "4e", 0, 0.1022, 0.25], ["As", "8f", 0.218, 0.4011, 0.2546], ["O", "8f", 0.1101, 0.0789, 0.6311], ["O", "8f", 0.1439, 0.4966, 0.4563], ["O", "8f", 0.1552, 0.2324, 0.1987]], "relaxed_in": "r²SCAN", "starting_structure": "a calculated one from the Alexandria database"}, "ground_state": {"method": "r²SCAN", "program": "dft", "energy_above_hull_meV_per_atom": 28, "band_gap_eV": 0.81, "magnetic_order": "antiferromagnetic"}, "notes_on_the_results": {"notes": ["The remaining notes are on the crystal's structure and ground state.", "The crystal lies 28 meV per atom above another structure of this formula, one from Alexandria in space group C2/m."]}, "run_times": {"this_property": ["HSE06 single point with band energies (18 atoms, 36 k-points, bands at 4 k-points, spin-polarised): 65 s on 16 vCPUs (AMD EPYC)."]}}